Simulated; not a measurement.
{"formula": "NH4TiOF3", "space_group": "Pma2", "property": "Raman spectrum", "method": {"name": "harmonic modes at Γ, from force constants by displacements in r²SCAN+rVV10, and Born charges and Raman tensors by perturbation theory in r²SCAN, with Placzek's formula for a powder's areas at 532 nm and 300 K, off resonance", "program": "The DFT code, with our own scripts for the modes, their symmetries and their areas", "known_error": "In our tests on 40 insulators, half of 110 measured Raman lines were met within 1.4%, and nine in ten within 7%; none of those crystals had an imaginary mode at Γ."}, "notes": ["Strongest means of largest area. Widths aren't calculated, and a narrow line may stand taller.", "A mode whose frequency is imaginary or zero has no Raman strength.", "Only a few kinds of bond are examined in naming a mode's motion, so it may also stretch others.", "A negative frequency is an imaginary one.", "Stability away from Γ wasn't calculated.", "The remaining notes are on the crystal's structure and ground state.", "In a wide-gap oxide of Ti, V, Nb, Ta, Mo or W, the gap in r²SCAN+rVV10 is typically 0 to 15% below the measured edge of absorption, by our tests."], "caution": "Some of these results are doubtful; see the notes after them.", "values": {"lines_allowed_by_symmetry": 57, "strongest_line_cm-1": null, "strongest_line_percent_of_area": null, "strongest_line_efficiency_1e-9_per_cm_per_sr": null, "total_efficiency_1e-9_per_cm_per_sr": null, "lines": [{"frequency_cm-1": -214, "symmetry": "B1", "area_percent_of_strongest": null, "kinetic_energy_and_motion": "Ti 58%, F 24%, O 15%; stretches Ti–O"}, {"frequency_cm-1": -99, "symmetry": "B1", "area_percent_of_strongest": null, "kinetic_energy_and_motion": "H 47%, N 30%, F 15%"}, {"frequency_cm-1": -9, "symmetry": "A2", "area_percent_of_strongest": null, "kinetic_energy_and_motion": "H 32%, F 31%, N 23%"}, {"frequency_cm-1": 95, "symmetry": "B1", "area_percent_of_strongest": null, "kinetic_energy_and_motion": "F 75%, Ti 21%"}, {"frequency_cm-1": 99, "symmetry": "A2", "area_percent_of_strongest": null, "kinetic_energy_and_motion": "F 36%, H 23%, N 22%"}, {"frequency_cm-1": 110, "symmetry": "B2", "area_percent_of_strongest": null, "kinetic_energy_and_motion": "N 54%, F 23%, H 18%; shifts NH₄ groups"}, {"frequency_cm-1": 132, "symmetry": "B2", "area_percent_of_strongest": null, "kinetic_energy_and_motion": "F 61%, N 26%"}, {"frequency_cm-1": 135, "symmetry": "A1", "area_percent_of_strongest": null, "kinetic_energy_and_motion": "F 65%, O 25%"}, {"frequency_cm-1": 138, "symmetry": "A1", "area_percent_of_strongest": null, "kinetic_energy_and_motion": "N 62%, H 19%; shifts NH₄ groups"}, {"frequency_cm-1": 158, "symmetry": "A2", "area_percent_of_strongest": null, "kinetic_energy_and_motion": "Ti 56%, F 41%"}, {"frequency_cm-1": 161, "symmetry": "B1", "area_percent_of_strongest": null, "kinetic_energy_and_motion": "F 74%"}, {"frequency_cm-1": 165, "symmetry": "A1", "area_percent_of_strongest": null, "kinetic_energy_and_motion": "F 69%, O 18%"}, {"frequency_cm-1": 180, "symmetry": "B2", "area_percent_of_strongest": null, "kinetic_energy_and_motion": "N 42%, F 41%, H 15%; shifts NH₄ groups"}, {"frequency_cm-1": 190, "symmetry": "B1", "area_percent_of_strongest": null, "kinetic_energy_and_motion": "F 94%"}, {"frequency_cm-1": 192, "symmetry": "B2", "area_percent_of_strongest": null, "kinetic_energy_and_motion": "F 78%"}, {"frequency_cm-1": 194, "symmetry": "A1", "area_percent_of_strongest": null, "kinetic_energy_and_motion": "N 72%, H 22%; shifts NH₄ groups"}, {"frequency_cm-1": 214, "symmetry": "B2", "area_percent_of_strongest": null, "kinetic_energy_and_motion": "F 85%"}, {"frequency_cm-1": 218, "symmetry": "A2", "area_percent_of_strongest": null, "kinetic_energy_and_motion": "F 99%"}, {"frequency_cm-1": 240, "symmetry": "B2", "area_percent_of_strongest": null, "kinetic_energy_and_motion": "F 74%"}, {"frequency_cm-1": 243, "symmetry": "A1", "area_percent_of_strongest": null, "kinetic_energy_and_motion": "O 52%, Ti 33%"}, {"frequency_cm-1": 249, "symmetry": "B1", "area_percent_of_strongest": null, "kinetic_energy_and_motion": "F 71%, Ti 22%"}, {"frequency_cm-1": 263, "symmetry": "B1", "area_percent_of_strongest": null, "kinetic_energy_and_motion": "H 58%, F 23%, N 16%"}, {"frequency_cm-1": 302, "symmetry": "B2", "area_percent_of_strongest": null, "kinetic_energy_and_motion": "O 83%"}, {"frequency_cm-1": 321, "symmetry": "A2", "area_percent_of_strongest": null, "kinetic_energy_and_motion": "H 65%, N 33%; turns NH₄ groups"}, {"frequency_cm-1": 334, "symmetry": "B2", "area_percent_of_strongest": null, "kinetic_energy_and_motion": "O 39%, F 24%, Ti 19%"}, {"frequency_cm-1": 378, "symmetry": "B1", "area_percent_of_strongest": null, "kinetic_energy_and_motion": "H 86%; turns NH₄ groups"}, {"frequency_cm-1": 379, "symmetry": "A1", "area_percent_of_strongest": null, "kinetic_energy_and_motion": "H 58%, O 28%; turns NH₄ groups"}, {"frequency_cm-1": 390, "symmetry": "B2", "area_percent_of_strongest": null, "kinetic_energy_and_motion": "H 67%; turns NH₄ groups"}, {"frequency_cm-1": 418, "symmetry": "A1", "area_percent_of_strongest": null, "kinetic_energy_and_motion": "O 47%, H 37%"}, {"frequency_cm-1": 419, "symmetry": "A2", "area_percent_of_strongest": null, "kinetic_energy_and_motion": "H 88%; turns NH₄ groups"}, {"frequency_cm-1": 443, "symmetry": "B1", "area_percent_of_strongest": null, "kinetic_energy_and_motion": "O 63%, F 23%; stretches Ti–O"}, {"frequency_cm-1": 478, "symmetry": "A2", "area_percent_of_strongest": null, "kinetic_energy_and_motion": "F 89%; stretches Ti–F"}, {"frequency_cm-1": 501, "symmetry": "A1", "area_percent_of_strongest": null, "kinetic_energy_and_motion": "F 85%; stretches Ti–F"}, {"frequency_cm-1": 510, "symmetry": "A2", "area_percent_of_strongest": null, "kinetic_energy_and_motion": "F 89%; stretches Ti–F"}, {"frequency_cm-1": 517, "symmetry": "B1", "area_percent_of_strongest": null, "kinetic_energy_and_motion": "F 53%, Ti 41%; stretches Ti–F"}, {"frequency_cm-1": 556, "symmetry": "A1", "area_percent_of_strongest": null, "kinetic_energy_and_motion": "F 95%; stretches Ti–F"}, {"frequency_cm-1": 560, "symmetry": "B2", "area_percent_of_strongest": null, "kinetic_energy_and_motion": "Ti 71%, F 20%"}, {"frequency_cm-1": 564, "symmetry": "B2", "area_percent_of_strongest": null, "kinetic_energy_and_motion": "Ti 54%, F 32%; stretches Ti–F"}, {"frequency_cm-1": 845, "symmetry": "A2", "area_percent_of_strongest": null, "kinetic_energy_and_motion": "O 95%; stretches Ti–O"}, {"frequency_cm-1": 1399, "symmetry": "A1", "area_percent_of_strongest": null, "kinetic_energy_and_motion": "H 86%; bends NH₄ groups"}, {"frequency_cm-1": 1419, "symmetry": "B2", "area_percent_of_strongest": null, "kinetic_energy_and_motion": "H 87%; bends NH₄ groups"}, {"frequency_cm-1": 1441, "symmetry": "B1", "area_percent_of_strongest": null, "kinetic_energy_and_motion": "H 87%; bends NH₄ groups"}, {"frequency_cm-1": 1471, "symmetry": "A2", "area_percent_of_strongest": null, "kinetic_energy_and_motion": "H 88%; bends NH₄ groups"}, {"frequency_cm-1": 1480, "symmetry": "B2", "area_percent_of_strongest": null, "kinetic_energy_and_motion": "H 86%; bends NH₄ groups"}, {"frequency_cm-1": 1515, "symmetry": "A1", "area_percent_of_strongest": null, "kinetic_energy_and_motion": "H 87%; bends NH₄ groups"}, {"frequency_cm-1": 1688, "symmetry": "A2", "area_percent_of_strongest": null, "kinetic_energy_and_motion": "H 100%; bends NH₄ groups"}, {"frequency_cm-1": 1708, "symmetry": "B1", "area_percent_of_strongest": null, "kinetic_energy_and_motion": "H 100%; bends NH₄ groups"}, {"frequency_cm-1": 1748, "symmetry": "B2", "area_percent_of_strongest": null, "kinetic_energy_and_motion": "H 100%; bends NH₄ groups"}, {"frequency_cm-1": 1781, "symmetry": "A1", "area_percent_of_strongest": null, "kinetic_energy_and_motion": "H 100%; bends NH₄ groups"}, {"frequency_cm-1": 3029, "symmetry": "B2", "area_percent_of_strongest": null, "kinetic_energy_and_motion": "H 93%; stretches N–H"}, {"frequency_cm-1": 3042, "symmetry": "A1", "area_percent_of_strongest": null, "kinetic_energy_and_motion": "H 93%; stretches N–H"}, {"frequency_cm-1": 3347, "symmetry": "B2", "area_percent_of_strongest": null, "kinetic_energy_and_motion": "H 97%; stretches N–H"}, {"frequency_cm-1": 3356, "symmetry": "A1", "area_percent_of_strongest": null, "kinetic_energy_and_motion": "H 97%; stretches N–H"}, {"frequency_cm-1": 3390, "symmetry": "B1", "area_percent_of_strongest": null, "kinetic_energy_and_motion": "H 92%; stretches N–H antisymmetrically"}, {"frequency_cm-1": 3414, "symmetry": "A2", "area_percent_of_strongest": null, "kinetic_energy_and_motion": "H 92%; stretches N–H antisymmetrically"}, {"frequency_cm-1": 3437, "symmetry": "A1", "area_percent_of_strongest": null, "kinetic_energy_and_motion": "H 92%; stretches N–H antisymmetrically"}, {"frequency_cm-1": 3439, "symmetry": "B2", "area_percent_of_strongest": null, "kinetic_energy_and_motion": "H 92%; stretches N–H antisymmetrically"}], "optical_modes_by_where_symmetry_allows_them": {"Raman": "12A2", "Raman and infrared": "15A1 + 13B1 + 17B2"}, "mean_electronic_permittivity": 3.18}, "structure": {"cell": {"a": 7.245, "b": 6.237, "c": 3.904}, "sites": [["N", "2c", 0.25, 0.4238, 0], ["H", "2c", 0.25, 0.291, 0.1622], ["H", "2c", 0.25, 0.5604, 0.1455], ["H", "4d", 0.1369, 0.4195, 0.8425], ["Ti", "2a", 0, 0, 0.4992], ["O", "2c", 0.25, 0.07, 0.4602], ["F", "2a", 0, 0, 0.9923], ["F", "4d", 0.0534, 0.705, 0.52]], "relaxed_in": "r²SCAN+rVV10", "starting_structure": "a calculated one from the Open Quantum Materials Database"}, "ground_state": {"method": "r²SCAN+rVV10", "program": "dft", "energy_above_hull_meV_per_atom": 44, "magnetic_order": "none"}, "notes_on_the_results": {"notes": ["By the unsettled areas, the line of largest area above 50 cm⁻¹, at 556 cm⁻¹ and of symmetry A1, has an efficiency of 126 × 10⁻⁹ per cm and steradian, and 21% of the area of all the transverse lines above 50 cm⁻¹. Together, they have 595 × 10⁻⁹ per cm and steradian.", "No strongest line or area counts as a value, since the structure is unstable as calculated.", "In the vibration at 556 cm⁻¹, with the largest move of an atom taken as 0.1 Å, the first-order changes of length include −0.04 to +0.10 Å for Ti–F (1.88 to 1.98 Å long, and changing most at 1.88).", "For the three strongest lines by the unsettled areas, the sites with at least 15% of the kinetic energy are: F2 (91%) in the A1 line at 556 cm⁻¹; H3 (71%) and H2 (26%) in the A1 line at 3356 cm⁻¹; N (72%) in the A1 line at 194 cm⁻¹. An element's sites are numbered in the structure's order.", "An imaginary frequency means that in r²SCAN+rVV10 the crystal would distort along that vibration. Moving the atoms along the vibration at 214i cm⁻¹ would lower the space group to Pc.", "Polar modes are given at their transverse frequencies, with only the Raman area that is scattered within about 15 cm⁻¹ of those. Their longitudinal and oblique waves scatter at other frequencies, up to 3450 cm⁻¹, and are left out of the lines, the total and the shares."]}, "run_times": {"this_property": ["r²SCAN+rVV10 finite-difference Γ-point phonons with their ground state (20 atoms, 54 k-points): 85 s on 16 vCPUs (AMD EPYC).", "r²SCAN DFPT permittivity and Born charges with their ground state (20 atoms, 54 k-points, further k-points of its own for the field's response): 26 s on 16 vCPUs (AMD EPYC).", "r²SCAN DFPT Raman tensors and χ⁽²⁾ with their ground state (20 atoms, 36 k-points, 140-point k-mesh for the density and further k-points of its own for the field's response): 2.3 min on 16 vCPUs (AMD EPYC).", "Together these used 66 vCPU-minutes."]}}